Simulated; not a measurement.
{"material": "amorphous Ga₀.₈Nb₀.₂O₁.₇ on monolayer MoS₂", "family": "amorphous insulators on monolayer channels", "design": {"channel": "MoS2", "host": "Ga", "guest": "Nb", "share": 0.2, "nitrogen": 0}, "what": "one periodic stack of amorphous Ga₀.₈Nb₀.₂O₁.₇ and monolayer MoS₂, with two interfaces", "formula": "Ga40Mo12Nb10H8O89S24", "method": "A stack is periodic, with one perfect trigonal prismatic sheet of 12 formula units between the two faces of a film of the insulator. The film was melted and quenched alone by the learned potential PET-MAD, with every mass set to 25 u, and four hydrogens on each face, which extra anions balance (two H₂O in an oxide). Restraints kept it within 21 Å, the anions apart, and each hydrogen on an anion near its face. That potential, with D3's dispersion, laid the sheet on the film and set the stack's height. Then r²SCAN+rVV10 relaxed its atoms for up to about eight steps at Γ, and r²SCAN at one other k-point lined up the sheet and the film's middle by the potentials at their atoms. The insulator's edges are medians over 6 cells of the glass alone, which PET-MAD quenched and r²SCAN relaxed. They are from PBE0 with 1/ε∞ of exact exchange, in one snapshot of PET-MAD's zero-point and 300 K vibrations. The sheet is cut from the 2H crystal, as r²SCAN+rVV10 relaxes that. Its edges are the free sheet's in HSE06, each moved as spin–orbit coupling moves r²SCAN's. The code is our DFT code, but for the crystal, the spin–orbit shifts and the glass's ε∞, which are VASP's.", "check_against_measurements": {"summary": "This method failed its check, against 20 barriers for holes by photoemission on MoS₂ and WS₂ of one or more layers. A change of insulator was 1.31 eV off (root mean square), where 0.5 was allowed and predicting no change gives 1.28. The values were 1.0 eV off, and the worst, one each of TiO₂ and ZnO, 2.5 eV. Three changes of channel on silica were 0.95 eV off, against 0.57. Six conduction edges by internal photoemission were from 0.4 eV too low to 1.4 eV too high. These figures are from before hydrogen was tethered to the anions in the melt. The channel's gap, which the barrier for electrons subtracts, is unchecked, as are the density, the permittivity and the bonds.", "properties": {}}, "caveats": ["The barriers rest on the dipoles of the film's faces, which the potential and the assumed amount of hydrogen set, and the standard errors leave that out. The potential feels no long-range field, and nothing keeps a film unpolarised. So a stack's barriers are for the film's middle, between faces whose own can differ by 2 eV. An insulator that is grown on a sheet may meet it quite differently, and its screening of the sheet's gap isn't included.", "A stack has a gap if r²SCAN gives it over 0.3 eV at its one k-point. The others are averaged in, and the mean is unsound if they are the majority.", "By our own rule, a cell is partly crystallised if its cations' strongest Bragg peak is over half a perfect crystal's. Glassy ones have 0.15 to 0.4 of it, and some lie between.", "The hybrid's gaps of these glasses can miss those of real films by about 2 eV either way. Silica's is 9.9 eV against a measured 8.9 (Afanas'ev and Stesmans, 2000).", "The quick quench leaves defects in some films, such as molecules of water, or silicon with under four anions."], "this_stack": {"electron_barrier_ev": 1.103, "hole_barrier_ev": 2.216, "r2scan_gap_at_one_k_point_ev": 2.11}, "mean_of_all_stacks": {"electron_barrier_ev": 0.733, "hole_barrier_ev": 2.585, "percent_with_a_gap": 100.0}, "partly_crystallised": false, "strongest_bragg_peak_of_the_cations": 0.178, "closest_pair_across_without_hydrogen": {"atoms": "S–O", "angstrom": 3.0}, "hydrogens_on_no_anion": 0, "oxygens_with_two_or_more_hydrogens": 0, "quench_ps": 15.0, "structure_from_learned_potential": {"lattice_angstrom": [[11.0, 0.0, 0.0], [-5.5, 9.526, 0.0], [0.0, 0.0, 24.976]], "sites_fractional": [["Mo", 0.161, 0.6606, 0.0665], ["S", 0.8298, 0.3284, 0.0045], ["S", 0.8296, 0.3301, 0.1288], ["Mo", 0.3298, 0.9958, 0.0674], ["S", 0.9956, 0.662, 0.004], ["S", 0.9952, 0.6613, 0.1288], ["Mo", 0.1634, 0.1633, 0.068], ["S", 0.8297, 0.8292, 0.004], ["S", 0.8289, 0.8306, 0.1282], ["Mo", 0.329, 0.4955, 0.0675], ["S", 0.9989, 0.1637, 0.0054], ["S", 0.9952, 0.1621, 0.1294], ["Mo", 0.4968, 0.8288, 0.0665], ["S", 0.1626, 0.4945, 0.0046], ["S", 0.1613, 0.4955, 0.1294], ["Mo", 0.4958, 0.329, 0.0673], ["S", 0.1624, 0.9956, 0.006], ["S", 0.162, 0.9946, 0.1296], ["Mo", 0.6629, 0.6627, 0.0664], ["S", 0.3294, 0.33, 0.0056], ["S", 0.3301, 0.3298, 0.1302], ["Mo", 0.8299, 0.9964, 0.0661], ["S", 0.4953, 0.6615, 0.0045], ["S", 0.4974, 0.6631, 0.1288], ["Mo", 0.663, 0.1624, 0.0667], ["S", 0.3293, 0.8293, 0.0048], ["S", 0.3287, 0.8266, 0.1281], ["Mo", 0.8298, 0.4957, 0.0664], ["S", 0.4958, 0.1623, 0.005], ["S", 0.4965, 0.1628, 0.1293], ["Mo", 0.9948, 0.8276, 0.067], ["S", 0.662, 0.4949, 0.0046], ["S", 0.6638, 0.4969, 0.1289], ["Mo", 0.9962, 0.3288, 0.067], ["S", 0.6627, 0.9961, 0.004], ["S", 0.664, 0.9959, 0.1284], ["O", 0.7722, 0.6536, 0.5654], ["Nb", 0.5902, 0.9287, 0.7652], ["O", 0.3895, 0.5141, 0.6382], ["O", 0.8472, 0.1303, 0.4754], ["Ga", 0.6838, 0.1352, 0.5071], ["O", 0.3587, 0.6479, 0.5358], ["Nb", 0.953, 0.462, 0.5905], ["O", 0.9669, 0.1888, 0.7722], ["O", 0.2024, 0.4853, 0.3509], ["O", 0.5559, 0.2573, 0.8358], ["O", 0.1145, 0.1856, 0.5045], ["O", 0.1406, 0.5886, 0.6361], ["O", 0.046, 0.973, 0.7438], ["Ga", 0.8081, 0.129, 0.3168], ["Ga", 0.7135, 0.881, 0.3729], ["Ga", 0.2676, 0.8064, 0.8094], ["O", 0.6577, 0.2208, 0.444], ["Nb", 0.3441, 0.4591, 0.7868], ["Ga", 0.0319, 0.3354, 0.7241], ["O", 0.6559, 0.8926, 0.4401], ["O", 0.6448, 0.0285, 0.3515], ["O", 0.3377, 0.4292, 0.4502], ["Ga", 0.5366, 0.6601, 0.6793], ["O", 0.6186, 0.777, 0.6106], ["O", 0.8537, 0.7146, 0.2305], ["O", 0.2207, 0.4307, 0.731], ["O", 0.1239, 0.6832, 0.8488], ["O", 0.6013, 0.6958, 0.3559], ["O", 0.3801, 0.6789, 0.4337], ["Ga", 0.5497, 0.0905, 0.3937], ["Ga", 0.037, 0.5101, 0.8229], ["Ga", 0.3205, 0.7733, 0.3859], ["Ga", 0.5172, 0.7763, 0.4895], ["Ga", 0.9291, 0.7255, 0.5128], ["Ga", 0.902, 0.002, 0.7464], ["O", 0.071, 0.4112, 0.4557], ["O", 0.228, 0.9247, 0.6573], ["O", 0.5313, 0.4999, 0.2571], ["O", 0.5856, 0.6458, 0.4788], ["Ga", 0.0807, 0.6222, 0.7007], ["O", 0.1181, 0.4251, 0.5572], ["Ga", 0.9953, 0.3676, 0.2596], ["O", 0.4527, 0.1837, 0.6322], ["O", 0.8047, 0.0, 0.687], ["O", 0.9855, 0.6079, 0.5487], ["O", 0.4099, 0.7555, 0.3246], ["Nb", 0.1982, 0.33, 0.3226], ["O", 0.9674, 0.3174, 0.6563], ["Ga", 0.5765, 0.9163, 0.6025], ["O", 0.1701, 0.4484, 0.8343], ["O", 0.9844, 0.5208, 0.2643], ["O", 0.3289, 0.2781, 0.787], ["O", 0.9405, 0.7065, 0.3336], ["Nb", 0.0857, 0.0711, 0.5726], ["O", 0.7252, 0.6905, 0.6816], ["O", 0.4529, 0.3784, 0.557], ["O", 0.9778, 0.9141, 0.6247], ["Ga", 0.5871, 0.1744, 0.6728], ["O", 0.4491, 0.8361, 0.8142], ["Ga", 0.8597, 0.52, 0.3125], ["O", 0.5007, 0.8046, 0.7012], ["Ga", 0.2727, 0.045, 0.3297], ["O", 0.8151, 0.1996, 0.2465], ["O", 0.1281, 0.6562, 0.3906], ["O", 0.1291, 0.1918, 0.3814], ["Ga", 0.8334, 0.9564, 0.474], ["Ga", 0.0608, 0.8839, 0.687], ["Ga", 0.6089, 0.541, 0.5301], ["O", 0.9715, 0.291, 0.3339], ["Ga", 0.7368, 0.4329, 0.4324], ["O", 0.8523, 0.9899, 0.3213], ["O", 0.1358, 0.3261, 0.2522], ["O", 0.4964, 0.0261, 0.7208], ["O", 0.2986, 0.1707, 0.9015], ["Ga", 0.2562, 0.9782, 0.4617], ["O", 0.7064, 0.31, 0.7171], ["O", 0.0015, 0.4779, 0.7493], ["O", 0.8829, 0.103, 0.8884], ["O", 0.103, 0.8091, 0.4738], ["O", 0.8559, 0.4318, 0.3778], ["Ga", 0.0365, 0.4543, 0.3876], ["O", 0.6803, 0.3943, 0.2892], ["O", 0.4044, 0.4619, 0.3389], ["O", 0.3161, 0.2305, 0.3005], ["O", 0.1579, 0.9658, 0.3923], ["O", 0.6719, 0.1024, 0.626], ["Ga", 0.9919, 0.2675, 0.5147], ["O", 0.353, 0.1754, 0.4573], ["O", 0.1649, 0.8003, 0.2329], ["Ga", 0.0098, 0.9978, 0.3587], ["O", 0.613, 0.9422, 0.5306], ["O", 0.2939, 0.9848, 0.8142], ["O", 0.5017, 0.1066, 0.5352], ["Ga", 0.2704, 0.5502, 0.5993], ["O", 0.3955, 0.8745, 0.6119], ["Nb", 0.3666, 0.1664, 0.8334], ["O", 0.2223, 0.0172, 0.5448], ["O", 0.9378, 0.1203, 0.5776], ["O", 0.5903, 0.4441, 0.3906], ["O", 0.4968, 0.5823, 0.7505], ["Nb", 0.4955, 0.658, 0.2844], ["O", 0.4699, 0.1692, 0.349], ["Nb", 0.5144, 0.3585, 0.3223], ["Nb", 0.3255, 0.8062, 0.2593], ["O", 0.8253, 0.4653, 0.6374], ["Ga", 0.407, 0.3378, 0.6297], ["Ga", 0.2513, 0.529, 0.4799], ["O", 0.8652, 0.3573, 0.8393], ["O", 0.6512, 0.4147, 0.4975], ["Ga", 0.3557, 0.8709, 0.6854], ["Ga", 0.0198, 0.7412, 0.4047], ["O", 0.736, 0.9018, 0.7863], ["Ga", 0.4993, 0.5623, 0.4113], ["O", 0.8815, 0.8977, 0.4106], ["O", 0.6368, 0.7927, 0.2509], ["Ga", 0.4856, 0.2545, 0.5132], ["Ga", 0.8582, 0.1826, 0.8309], ["O", 0.2125, 0.2031, 0.6191], ["Ga", 0.2297, 0.2406, 0.447], ["O", 0.4895, 0.9643, 0.2324], ["O", 0.0944, 0.9833, 0.2946], ["Ga", 0.712, 0.3181, 0.7917], ["O", 0.2999, 0.8925, 0.3227], ["Ga", 0.853, 0.1365, 0.6384], ["O", 0.958, 0.6877, 0.6953], ["Ga", 0.0171, 0.8037, 0.2675], ["O", 0.3435, 0.6478, 0.2376], ["O", 0.422, 0.5375, 0.8576], ["O", 0.5558, 0.4247, 0.678], ["Nb", 0.7429, 0.5193, 0.7006], ["O", 0.6886, 0.1204, 0.7948], ["Ga", 0.3512, 0.0162, 0.5934], ["O", 0.7463, 0.5061, 0.7735], ["O", 0.858, 0.6278, 0.4468], ["Ga", 0.7893, 0.7846, 0.6158], ["O", 0.2348, 0.7538, 0.7373], ["O", 0.9223, 0.8996, 0.522], ["O", 0.3932, 0.9413, 0.4278], ["O", 0.8392, 0.2999, 0.5451], ["H", 0.5681, 0.9507, 0.2241], ["H", 0.6089, 0.5253, 0.2327], ["H", 0.7992, 0.7596, 0.2386], ["H", 0.7418, 0.2211, 0.2385], ["H", 0.2267, 0.1008, 0.9245], ["H", 0.2159, 0.4863, 0.8683], ["H", 0.5164, 0.615, 0.8606], ["H", 0.9039, 0.1647, 0.9186]]}, "structure_after_r2scan": {"lattice_angstrom": [[11.0, 0.0, 0.0], [-5.5, 9.526, 0.0], [0.0, 0.0, 24.976]], "sites_fractional": [["Mo", 0.1597, 0.662, 0.0644], ["S", 0.8273, 0.3292, 0.0018], ["S", 0.8269, 0.3298, 0.1268], ["Mo", 0.3274, 0.9957, 0.0651], ["S", 0.9937, 0.6629, 0.0018], ["S", 0.9933, 0.6618, 0.1272], ["Mo", 0.1617, 0.1632, 0.0652], ["S", 0.8279, 0.8293, 0.0015], ["S", 0.8266, 0.8307, 0.1265], ["Mo", 0.3272, 0.4956, 0.0651], ["S", 0.9965, 0.1641, 0.0024], ["S", 0.9934, 0.1621, 0.1271], ["Mo", 0.4944, 0.829, 0.064], ["S", 0.1608, 0.4956, 0.002], ["S", 0.1593, 0.4955, 0.1275], ["Mo", 0.4937, 0.3294, 0.0648], ["S", 0.1602, 0.9951, 0.0032], ["S", 0.1601, 0.9953, 0.1278], ["Mo", 0.6609, 0.663, 0.0641], ["S", 0.3274, 0.3298, 0.0025], ["S", 0.3279, 0.3297, 0.128], ["Mo", 0.8276, 0.9963, 0.0637], ["S", 0.4931, 0.6614, 0.0018], ["S", 0.4953, 0.663, 0.1268], ["Mo", 0.6602, 0.1625, 0.0643], ["S", 0.3269, 0.8293, 0.0019], ["S", 0.3275, 0.8275, 0.1263], ["Mo", 0.8275, 0.4964, 0.0643], ["S", 0.4929, 0.1624, 0.0021], ["S", 0.4943, 0.163, 0.1274], ["Mo", 0.9931, 0.8285, 0.0649], ["S", 0.6602, 0.4956, 0.0019], ["S", 0.6613, 0.497, 0.127], ["Mo", 0.9939, 0.3294, 0.0646], ["S", 0.6604, 0.9962, 0.0013], ["S", 0.6619, 0.9959, 0.1262], ["O", 0.7783, 0.6778, 0.5683], ["Nb", 0.5663, 0.9246, 0.7706], ["O", 0.3828, 0.5124, 0.6406], ["O", 0.8537, 0.1386, 0.4758], ["Ga", 0.688, 0.1398, 0.5079], ["O", 0.3582, 0.6452, 0.5364], ["Nb", 0.9466, 0.4606, 0.5925], ["O", 0.9326, 0.1712, 0.766], ["O", 0.2113, 0.4897, 0.355], ["O", 0.5488, 0.2668, 0.841], ["O", 0.1268, 0.1998, 0.5056], ["O", 0.1354, 0.5874, 0.6388], ["O", 0.0325, 0.9639, 0.7448], ["Ga", 0.8132, 0.1373, 0.3172], ["Ga", 0.7183, 0.8893, 0.3734], ["Ga", 0.255, 0.811, 0.8132], ["O", 0.6645, 0.23, 0.4455], ["Nb", 0.3256, 0.4243, 0.7789], ["Ga", 0.0105, 0.3263, 0.7228], ["O", 0.6637, 0.8999, 0.4417], ["O", 0.6514, 0.0369, 0.3533], ["O", 0.3459, 0.4372, 0.4477], ["Ga", 0.5284, 0.6596, 0.6816], ["O", 0.6069, 0.7698, 0.6127], ["O", 0.8605, 0.7199, 0.2316], ["O", 0.1977, 0.3914, 0.7265], ["O", 0.1126, 0.6771, 0.8504], ["O", 0.6066, 0.7031, 0.3572], ["O", 0.3889, 0.6924, 0.4347], ["Ga", 0.5564, 0.1004, 0.395], ["Ga", 0.038, 0.5057, 0.824], ["Ga", 0.3276, 0.7838, 0.3862], ["Ga", 0.5241, 0.7825, 0.4907], ["Ga", 0.9355, 0.7345, 0.5152], ["Ga", 0.8848, 0.9874, 0.7419], ["O", 0.0787, 0.4201, 0.4579], ["O", 0.2313, 0.9327, 0.6589], ["O", 0.5431, 0.5065, 0.2578], ["O", 0.5904, 0.6513, 0.4808], ["Ga", 0.0777, 0.6257, 0.7028], ["O", 0.1082, 0.4231, 0.563], ["Ga", 0.0026, 0.3766, 0.2611], ["O", 0.4589, 0.188, 0.6341], ["O", 0.8224, 0.9763, 0.6722], ["O", 0.9771, 0.6066, 0.551], ["O", 0.4152, 0.7625, 0.3249], ["Nb", 0.2061, 0.3361, 0.3241], ["O", 0.9483, 0.3095, 0.6557], ["Ga", 0.5694, 0.9114, 0.6039], ["O", 0.1839, 0.4535, 0.8295], ["O", 0.9959, 0.5319, 0.2675], ["O", 0.3243, 0.2498, 0.7688], ["O", 0.9484, 0.7155, 0.3352], ["Nb", 0.0915, 0.073, 0.572], ["O", 0.7172, 0.6901, 0.6861], ["O", 0.4618, 0.3867, 0.5599], ["O", 0.9888, 0.9117, 0.6211], ["Ga", 0.589, 0.1767, 0.6763], ["O", 0.4301, 0.8231, 0.8199], ["Ga", 0.868, 0.5291, 0.3147], ["O", 0.4888, 0.8022, 0.7038], ["Ga", 0.2784, 0.0515, 0.3313], ["O", 0.8253, 0.2089, 0.2467], ["O", 0.1355, 0.6634, 0.3914], ["O", 0.1327, 0.1972, 0.3826], ["Ga", 0.8433, 0.9658, 0.4732], ["Ga", 0.0624, 0.8873, 0.6871], ["Ga", 0.6176, 0.5529, 0.5345], ["O", 0.9766, 0.2996, 0.3348], ["Ga", 0.745, 0.4429, 0.4347], ["O", 0.8579, 0.999, 0.3217], ["O", 0.1434, 0.3353, 0.2543], ["O", 0.4903, 0.0252, 0.7237], ["O", 0.2398, 0.1468, 0.8943], ["Ga", 0.2632, 0.9848, 0.4639], ["O", 0.7067, 0.3093, 0.7221], ["O", 0.0071, 0.4799, 0.7504], ["O", 0.8781, 0.0803, 0.8817], ["O", 0.1123, 0.8125, 0.4762], ["O", 0.864, 0.4417, 0.3803], ["Ga", 0.0433, 0.4612, 0.3889], ["O", 0.69, 0.3985, 0.2919], ["O", 0.4122, 0.4689, 0.3376], ["O", 0.3223, 0.2369, 0.3023], ["O", 0.1639, 0.9727, 0.3943], ["O", 0.6675, 0.0925, 0.6322], ["Ga", 0.9992, 0.2742, 0.5157], ["O", 0.3621, 0.1841, 0.4587], ["O", 0.1722, 0.8085, 0.2334], ["Ga", 0.0145, 0.0033, 0.3589], ["O", 0.6154, 0.9464, 0.5328], ["O", 0.297, 0.9936, 0.82], ["O", 0.51, 0.1155, 0.5368], ["Ga", 0.2667, 0.5506, 0.6001], ["O", 0.3905, 0.8744, 0.6122], ["Nb", 0.3579, 0.179, 0.8331], ["O", 0.2323, 0.025, 0.5443], ["O", 0.9424, 0.1223, 0.5751], ["O", 0.5988, 0.4527, 0.3911], ["O", 0.4774, 0.5745, 0.753], ["Nb", 0.499, 0.6612, 0.2855], ["O", 0.4763, 0.1768, 0.3498], ["Nb", 0.5227, 0.3663, 0.3226], ["Nb", 0.3316, 0.8126, 0.26], ["O", 0.8175, 0.464, 0.6403], ["Ga", 0.408, 0.3401, 0.6318], ["Ga", 0.2621, 0.5389, 0.4767], ["O", 0.8661, 0.3513, 0.8392], ["O", 0.658, 0.4267, 0.4994], ["Ga", 0.3508, 0.8704, 0.6863], ["Ga", 0.0277, 0.7487, 0.4069], ["O", 0.7167, 0.8965, 0.7792], ["Ga", 0.5137, 0.5696, 0.4126], ["O", 0.8853, 0.9025, 0.4099], ["O", 0.6425, 0.7954, 0.2528], ["Ga", 0.4941, 0.2644, 0.5151], ["Ga", 0.8437, 0.1705, 0.8307], ["O", 0.2169, 0.2031, 0.6199], ["Ga", 0.2383, 0.2476, 0.4472], ["O", 0.4966, 0.9671, 0.2318], ["O", 0.1008, 0.9895, 0.2957], ["Ga", 0.7027, 0.3182, 0.7971], ["O", 0.3054, 0.8993, 0.3238], ["Ga", 0.8509, 0.1301, 0.6345], ["O", 0.9543, 0.6898, 0.6966], ["Ga", 0.024, 0.8097, 0.2684], ["O", 0.3491, 0.6538, 0.2387], ["O", 0.3882, 0.4009, 0.8547], ["O", 0.553, 0.4248, 0.6816], ["Nb", 0.7413, 0.5215, 0.7031], ["O", 0.6669, 0.1126, 0.8029], ["Ga", 0.3569, 0.0229, 0.5945], ["O", 0.7455, 0.5073, 0.7764], ["O", 0.8644, 0.6379, 0.4485], ["Ga", 0.79, 0.8031, 0.6242], ["O", 0.2272, 0.762, 0.7401], ["O", 0.9423, 0.9144, 0.518], ["O", 0.4005, 0.9509, 0.4287], ["O", 0.8357, 0.2987, 0.5476], ["H", 0.5738, 0.9493, 0.2252], ["H", 0.6224, 0.5328, 0.2341], ["H", 0.8052, 0.7649, 0.2387], ["H", 0.7503, 0.224, 0.2345], ["H", 0.1738, 0.0499, 0.9027], ["H", 0.2229, 0.467, 0.8653], ["H", 0.4849, 0.4674, 0.8633], ["H", 0.9386, 0.1397, 0.9098]]}, "definitions": "The barrier for holes is the channel's valence edge less the insulator's, and that for electrons is the insulator's conduction edge less the channel's. By our own rule, the glass's valence edge passes over one filled level for every 20 anions, which in oxides usually puts it 0.2 to 0.7 eV under the highest, and with nitrogen can put it further. Its conduction edge passes over up to as many empty levels that are spread over fewer than ten atoms.", "run_times": ["r²SCAN and HSE06 on the channel in our DFT code, 2 runs (3 to 12 atoms): 8 to 30 s each on 16 vCPUs (AMD EPYC, Intel Xeon).", "melt, quench and vibrations of the glass with PET-MAD, 6 runs (119 atoms): 2,538 to 2,994 s each on 4 vCPUs (AMD EPYC).", "r²SCAN relaxation of the glass in our DFT code, 6 runs (119 atoms): 226 to 784 s each on 16 vCPUs (AMD EPYC).", "levels of the glass in our DFT code, once with HSE06 and twice with dielectric-dependent PBE0, 6 runs (119 atoms): 378 to 863 s each on 16 vCPUs (AMD EPYC, Intel Xeon).", "melt and quench of the film with PET-MAD, 16 runs (147 atoms): 2,465 to 3,676 s each on 4 vCPUs (AMD EPYC).", "relaxation of the sheet on the film with PET-MAD and D3, 16 runs (183 atoms): 520 to 2,591 s each on 4 vCPUs (AMD EPYC).", "r²SCAN+rVV10 relaxation of the stack in our DFT code, 16 runs (183 atoms): 68 to 281 s each on 16 vCPUs (AMD EPYC, Intel Xeon)."]}